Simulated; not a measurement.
{"material": "amorphous SiO₂/largely crystalline HfO₂ with an oxide layer of 75% Mg and 25% Ca", "family": "dipole layers between amorphous silica and largely crystalline hafnia", "design": {"dopant": "Mg", "codopant": "Ca", "share": 25}, "added_cations_1e14_per_cm2": {"Ca": 1.81, "Mg": 5.44}, "method": "Learned potentials made this structure. NEP89 quenched the two films, and PET-MAD relaxed them, and then, with every mass set to 25 u, melted the middle of the stack at 5000 K, held it at 3200 K for 4.5 ps, cooled it to 1400 K in 9 ps and then to 100 K, and relaxed it. r²SCAN at 500 eV (PAW, Γ point, dipole correction) then relaxed it for up to 12 steps, towards 0.12 eV/Å. Atoms tagged 0 stayed where the potentials put them, and those tagged 2 moved as one body. The undoped stacks' and crystalline oxides' values were calculated beforehand in the DFT code, with the same PAW files. A threshold shift is the vacuum step of a blank, which is the same stack with a layer of HfO₂, less this stack's.", "check_against_measurements": "This method missed its check: for six elements, differences between mean shifts were 0.32 V off, where 0.25 was allowed and predicting no change gives 0.44. That supports a large change's direction, and not its size. The other quantities are unchecked. No measured shift was compared for Ca.", "limits": "There is no silicon channel, gate metal or fixed charge, and the layer was put at the interface by hand. The potentials have no explicit long-range electrostatics. PET-MAD's energies favour large dipoles more than r²SCAN's do, so it probably exaggerates differences between layers. The slab's free faces can set its gap. The melt's height is fixed by an assumed volume for each oxide, which the added thickness mostly repeats.", "note": "This is one small glass. Its step scatters from glass to glass by 0.6 to 1.2 V, depending on the layer, so only the mean of many is a prediction. A state's shares are as the DFT code divides it among the atoms, and another division would give other shares.", "zero_of_the_shifts": "The blank only adds HfO₂ to HfO₂, which should shift nothing, yet its vacuum step lies 0.26 ± 0.05 V from that of the stack with no layer, for an unknown cause. So the zero of these shifts is unsure by about that much, and those from the blank were mostly more negative than the measured ones.", "threshold_shift_of_all_cells_V": {"mean": -0.391, "standard_error": 0.074, "cells": 128, "mean_from_the_stack_with_no_layer": -0.126}, "r2SCAN": {"vacuum_step_hafnia_less_silica_eV": -2.379, "slab_gap_eV": 3.028, "highest_filled_state_shares": {"O": 0.95, "Si": 0.04, "Hf": 0.0, "Mg": 0.02, "Ca": 0.0}, "lowest_empty_state_shares": {"O": 0.39, "Si": 0.0, "Hf": 0.61, "Mg": 0.0, "Ca": 0.0}, "threshold_shift_V": 1.428, "largest_force_left_eV_per_angstrom": 0.119, "dopants": {"Ca": {"effective_coordination_number": 4.75, "oxygen_bond_angstrom": 2.345, "share_of_its_oxygens_on_Si": 0.33, "share_of_its_oxygens_on_Hf": 1.0}, "Mg": {"effective_coordination_number": 4.02, "oxygen_bond_angstrom": 2.03, "share_of_its_oxygens_on_Si": 0.78, "share_of_its_oxygens_on_Hf": 0.39}}, "Si_O_Si_bridges": 39, "oxygens_on_one_Si": 18, "O_O_bonds": 0}, "structure_from_the_learned_potentials": {"cell_angstrom": [10.5, 10.5, 28.0], "elements": "O O O O Si O O Si O O O Si O O Si O O Si O O O O O O O O O O Si O Si O Si O O Si O Si O O O O Si O Si O O Si O O Si Si Si O O Si O O O O O Si Si O Si Si O Si Si Si O O O O O O O O O O Hf Hf Hf Hf Hf O Hf O O Hf Hf O O O O O O O O Hf O O O Hf Hf O Hf O O Hf Hf O Hf O O Hf O O O O O O Hf O O Hf Hf Hf O O Hf Hf Hf O Hf O O O O O O O O O Mg O O Mg O Ca O O O Mg O Mg Mg O Mg Ca", "tags": "0100001010110000100011001011011001110111011010101010100011111110001101102121212122212111221212222211221212211112222121111221121121112222111112211111111111111111", "positions_angstrom": [[1.927, 1.31, 7.609], [6.314, 9.715, 11.644], [3.949, 4.829, 5.838], [0.362, 1.265, 5.488], [1.901, 1.433, 5.976], [4.692, 8.739, 5.354], [8.749, 6.096, 14.183], [2.369, 4.428, 5.968], [0.071, 2.789, 11.768], [0.579, 6.617, 7.412], [2.046, 3.292, 15.474], [4.767, 5.636, 15.347], [9.398, 4.539, 7.189], [5.057, 4.369, 8.039], [8.849, 8.543, 6.034], [2.846, 0.21, 5.462], [1.046, 9.389, 12.291], [0.757, 1.27, 8.726], [10.086, 7.746, 5.312], [2.122, 8.178, 5.833], [9.736, 8.751, 10.219], [9.982, 5.987, 11.9], [7.41, 8.107, 5.401], [7.438, 3.297, 8.414], [5.283, 3.167, 10.383], [5.612, 6.641, 6.648], [5.059, 7.889, 9.522], [3.407, 7.934, 12.826], [5.364, 5.053, 6.608], [0.239, 4.32, 13.854], [1.41, 3.186, 11.053], [6.166, 9.104, 7.472], [8.04, 3.655, 6.937], [1.34, 7.493, 10.533], [10.47, 5.312, 9.476], [8.537, 8.654, 9.139], [9.86, 1.13, 7.921], [0.743, 9.069, 10.663], [2.89, 2.644, 11.516], [1.072, 2.631, 9.531], [2.357, 2.89, 5.414], [7.821, 10.095, 9.286], [9.439, 5.056, 13.147], [6.804, 4.389, 6.127], [0.626, 6.019, 10.78], [1.598, 4.3, 7.424], [6.134, 6.95, 11.887], [5.981, 8.136, 6.164], [7.214, 1.452, 11.048], [1.528, 5.65, 5.213], [4.432, 3.182, 11.807], [9.491, 1.085, 6.334], [6.094, 3.98, 9.224], [8.904, 10.156, 5.882], [3.611, 9.394, 7.66], [0.962, 7.053, 5.894], [5.492, 4.152, 15.44], [1.219, 7.143, 13.791], [7.625, 7.519, 9.746], [1.064, 10.42, 9.739], [8.166, 4.143, 12.675], [6.679, 0.13, 10.304], [6.227, 6.964, 10.291], [8.875, 8.168, 7.608], [4.966, 9.235, 8.551], [0.256, 5.11, 7.927], [6.419, 5.406, 9.874], [0.591, 2.966, 14.754], [3.306, 9.262, 6.06], [2.022, 8.491, 13.424], [5.286, 0.072, 9.424], [8.444, 2.309, 6.114], [2.506, 6.653, 22.725], [2.507, 0.603, 19.062], [2.502, 1.404, 22.728], [4.394, 4.587, 12.602], [6.003, 9.093, 22.783], [9.373, 2.71, 18.865], [4.251, 1.443, 20.773], [5.614, 6.678, 14.507], [9.504, 5.282, 21.253], [4.254, 2.696, 22.357], [0.755, 7.945, 22.355], [9.382, 4.101, 17.411], [7.752, 7.946, 22.355], [1.112, 8.551, 17.663], [0.602, 6.84, 18.542], [9.566, 0.22, 19.126], [7.753, 1.446, 20.773], [0.754, 2.695, 22.356], [0.657, 1.647, 18.702], [2.504, 9.094, 22.787], [5.795, 9.852, 14.349], [0.755, 4.167, 20.967], [0.75, 1.445, 20.771], [2.504, 3.845, 22.785], [9.502, 6.65, 22.725], [7.751, 6.696, 20.77], [6.242, 7.972, 18.304], [2.438, 9.831, 16.713], [6.002, 6.652, 22.725], [9.504, 3.841, 22.778], [3.788, 8.556, 17.503], [2.506, 0.032, 21.258], [9.674, 9.649, 17.189], [6.003, 1.403, 22.728], [6.004, 5.282, 21.254], [3.176, 5.546, 15.092], [0.485, 5.734, 16.856], [7.721, 6.734, 18.692], [4.349, 1.517, 18.627], [7.753, 9.419, 20.967], [6.004, 0.032, 21.258], [9.504, 9.09, 22.779], [6.004, 3.844, 22.782], [7.691, 1.471, 18.585], [4.252, 6.693, 20.768], [9.24, 7.919, 18.173], [5.961, 5.504, 19.164], [3.966, 3.329, 17.566], [7.736, 5.417, 17.208], [4.253, 4.167, 20.968], [4.253, 7.944, 22.355], [7.895, 0.079, 17.107], [5.084, 2.073, 12.884], [7.754, 2.696, 22.356], [6.552, 0.621, 13.052], [6.03, 4.135, 17.507], [4.254, 9.417, 20.969], [2.521, 5.985, 18.779], [2.429, 4.593, 16.967], [4.454, 7.08, 18.616], [9.505, 0.032, 21.256], [0.758, 9.418, 20.969], [2.504, 5.282, 21.255], [7.753, 4.168, 20.966], [5.906, 0.246, 19.043], [2.24, 9.427, 14.778], [5.993, 2.723, 18.96], [9.542, 5.522, 19.143], [0.766, 1.532, 14.136], [9.504, 1.4, 22.728], [0.753, 6.693, 20.771], [9.798, 9.068, 15.305], [6.755, 5.58, 13.196], [9.962, 3.044, 15.912], [8.447, 0.925, 13.379], [10.182, 7.139, 14.965], [1.204, 3.461, 18.097], [5.878, 9.569, 16.639], [1.751, 4.884, 11.223], [4.665, 5.87, 17.014], [4.048, 0.682, 16.738], [5.324, 8.25, 13.128], [0.736, 0.53, 17.015], [8.743, 2.373, 11.982], [10.112, 0.051, 13.94], [7.6, 2.918, 17.112], [2.84, 5.856, 13.088], [4.007, 2.331, 14.958]]}, "structure_after_r2SCAN": {"cell_angstrom": [10.5, 10.5, 28.0], "elements": "O O O O Si O O Si O O O Si O O Si O O Si O O O O O O O O O O Si O Si O Si O O Si O Si O O O O Si O Si O O Si O O Si Si Si O O Si O O O O O Si Si O Si Si O Si Si Si O O O O O O O O O O Hf Hf Hf Hf Hf O Hf O O Hf Hf O O O O O O O O Hf O O O Hf Hf O Hf O O Hf Hf O Hf O O Hf O O O O O O Hf O O Hf Hf Hf O O Hf Hf Hf O Hf O O O O O O O O O Mg O O Mg O Ca O O O Mg O Mg Mg O Mg Ca", "tags": "0100001010110000100011001011011001110111011010101010100011111110001101102121212122212111221212222211221212211112222121111221121121112222111112211111111111111111", "positions_angstrom": [[1.927, 1.31, 7.609], [6.318, 9.8, 11.592], [3.949, 4.829, 5.838], [0.362, 1.265, 5.488], [1.901, 1.433, 5.976], [4.692, 8.739, 5.354], [8.592, 6.225, 14.1], [2.369, 4.428, 5.968], [-0.018, 2.841, 11.703], [0.579, 6.617, 7.412], [1.834, 3.545, 15.357], [4.544, 5.887, 15.134], [9.398, 4.539, 7.189], [5.057, 4.369, 8.039], [8.849, 8.543, 6.034], [2.846, 0.21, 5.462], [0.948, 9.522, 12.205], [0.757, 1.27, 8.726], [10.086, 7.746, 5.312], [2.122, 8.178, 5.833], [9.67, 8.828, 10.196], [9.826, 6.124, 11.802], [7.41, 8.107, 5.401], [7.438, 3.297, 8.414], [5.217, 3.214, 10.326], [5.612, 6.641, 6.648], [5.014, 7.883, 9.495], [3.314, 8.099, 12.692], [5.364, 5.053, 6.608], [0.069, 4.46, 13.705], [1.338, 3.247, 11.027], [6.166, 9.104, 7.472], [8.04, 3.655, 6.937], [1.266, 7.539, 10.501], [10.418, 5.314, 9.463], [8.49, 8.703, 9.1], [9.86, 1.13, 7.921], [0.683, 9.113, 10.603], [2.82, 2.743, 11.531], [1.068, 2.647, 9.518], [2.357, 2.89, 5.414], [7.792, 10.155, 9.227], [9.266, 5.203, 13.041], [6.804, 4.389, 6.127], [0.52, 6.084, 10.744], [1.598, 4.3, 7.424], [6.068, 7.025, 11.824], [5.981, 8.136, 6.164], [7.145, 1.552, 10.943], [1.528, 5.65, 5.213], [4.377, 3.287, 11.727], [9.491, 1.085, 6.334], [6.102, 3.996, 9.203], [8.904, 10.156, 5.882], [3.611, 9.394, 7.66], [0.962, 7.053, 5.894], [5.266, 4.408, 15.248], [1.101, 7.293, 13.639], [7.583, 7.571, 9.711], [1.067, 10.426, 9.691], [8.016, 4.276, 12.564], [6.653, 0.197, 10.236], [6.202, 6.98, 10.241], [8.875, 8.168, 7.608], [4.966, 9.235, 8.551], [0.256, 5.11, 7.927], [6.434, 5.421, 9.852], [0.422, 3.131, 14.617], [3.306, 9.262, 6.06], [1.929, 8.625, 13.308], [5.25, 0.094, 9.394], [8.444, 2.309, 6.114], [2.234, 7.048, 22.441], [2.239, 0.965, 18.789], [2.23, 1.799, 22.444], [4.324, 4.709, 12.49], [5.731, 9.488, 22.499], [9.101, 3.074, 18.613], [3.978, 1.839, 20.489], [5.458, 6.902, 14.356], [9.232, 5.677, 20.969], [3.982, 3.092, 22.073], [0.483, 8.341, 22.071], [9.142, 4.424, 17.13], [7.48, 8.341, 22.071], [0.864, 8.913, 17.472], [0.338, 7.193, 18.278], [9.297, 0.588, 18.846], [7.481, 1.841, 20.488], [0.482, 3.091, 22.072], [0.378, 2.01, 18.414], [2.232, 9.489, 22.503], [5.694, 10.003, 14.21], [0.483, 4.562, 20.683], [0.478, 1.84, 20.487], [2.232, 4.24, 22.501], [9.23, 7.045, 22.441], [7.479, 7.091, 20.486], [5.977, 8.295, 18.037], [2.191, 10.176, 16.507], [5.73, 7.048, 22.441], [9.232, 4.237, 22.494], [3.522, 8.91, 17.315], [2.234, 0.427, 20.974], [9.426, 9.974, 16.889], [5.731, 1.799, 22.444], [5.731, 5.678, 20.97], [2.972, 5.744, 14.832], [0.245, 6.102, 16.569], [7.469, 7.079, 18.401], [4.086, 1.876, 18.362], [7.481, 9.814, 20.683], [5.732, 0.428, 20.974], [9.232, 9.485, 22.494], [5.732, 4.239, 22.498], [7.45, 1.803, 18.295], [3.979, 7.089, 20.484], [8.982, 8.264, 17.895], [5.711, 5.854, 18.899], [3.698, 3.693, 17.419], [7.478, 5.743, 16.945], [3.981, 4.562, 20.684], [3.981, 8.34, 22.071], [7.652, 0.403, 16.823], [5.039, 2.205, 12.808], [7.482, 3.092, 22.072], [6.511, 0.761, 12.966], [5.798, 4.458, 17.278], [3.982, 9.812, 20.684], [2.249, 6.328, 18.55], [2.192, 4.929, 16.745], [4.195, 7.411, 18.36], [9.233, 0.427, 20.972], [0.485, 9.814, 20.685], [2.232, 5.677, 20.971], [7.481, 4.564, 20.682], [5.647, 0.593, 18.772], [2.108, 9.604, 14.624], [5.764, 3.05, 18.701], [9.277, 5.876, 18.864], [0.754, 1.696, 14.042], [9.232, 1.795, 22.444], [0.481, 7.088, 20.487], [9.669, 9.285, 15.071], [6.599, 5.674, 13.147], [9.754, 3.222, 15.738], [8.403, 1.083, 13.269], [10.049, 7.322, 14.802], [0.899, 3.851, 17.86], [5.611, 9.901, 16.452], [1.645, 4.963, 11.23], [4.37, 6.178, 16.777], [3.8, 1.033, 16.484], [5.253, 8.418, 12.957], [0.479, 0.856, 16.76], [8.631, 2.53, 11.856], [10.115, 0.212, 13.672], [7.363, 3.245, 16.837], [2.745, 6.015, 12.831], [3.733, 2.588, 14.671]]}, "run_times": ["melt and quench of 2 cells with the learned potential PET-MAD, 64 runs (160 atoms): 2,763 to 6,867 s each on 4 vCPUs (AMD EPYC).", "r²SCAN relaxation, 128 runs (160 atoms): 96 to 1,149 s each on 16 vCPUs (AMD EPYC, Intel Xeon).", "HSE06 single point, 4 runs (160 atoms): 396 to 776 s each on 16 vCPUs (AMD EPYC, Intel Xeon)."]}